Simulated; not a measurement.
{"formula": "PrPdCd", "space_group": "P-62m", "property": "electron–phonon coupling and superconductivity", "method": {"name": "Harmonic phonons and their coupling to the electrons by linear response in r²SCAN, without spin–orbit coupling, and then the isotropic Eliashberg equations, with an assumed μ* of 0.13, the conventional value (arXiv:cond-mat/9604124), which we take at the phonons' root mean square energy", "program": "our DFT code", "known_error": "In our tests on 39 superconductors it gave 0.3 to 5.5 times the measured transition temperature, and typically 1.3 times, on 20 its λ was typically 1.5 times the value inferred from experiment, and a few metals that hardly superconduct, or don't, got transitions of up to 12 K, but no crystal in those tests has 4f moments."}, "notes": ["The mesh of phonons stands for a supercell 12 Å wide. The electrons' smearing of 0.4 eV, with which the phonons were calculated, can hide a weak charge-density wave. For the sums over the Fermi surface, the phonons and their coupling were interpolated onto a much denser mesh.", "The 4f moments of Pr, which would break the pairs and could remove any transition, are left out.", "Our own script gets the gap at 0 K, which is Δ and not 2Δ, from the isotropic transition by Mitrović's fit, the coherence length from that gap, and the penetration depth from λ and the plasma energy, as means over directions for a crystal without defects.", "The remaining notes are on the crystal's structure and ground state.", "Pr is calculated as trivalent, with its 4f electrons held in the core, so their moment and levels are left out. Its PAW file is pslibrary's, regenerated with an added f projector that was set by agreement with VASP."], "caution": "Some of these results are doubtful; see the notes after them.", "values": {"electron_phonon_coupling_lambda": 0.51, "lambda_by_the_element_that_moves": {"Pr": 0.18, "Pd": 0.16, "Cd": 0.17}, "three_lowest_branches_share_of_lambda_percent": 21, "most_strongly_coupled_share_of_the_zone_that_gives_half_of_lambda_percent": 46, "superconducting_temperature_without_4f_moments_K": 0.77, "superconducting_temperature_at_other_mu_star_without_4f_moments_K": {"0.10": 1.3, "0.16": 0.4}, "superconducting_temperature_anisotropic_without_4f_moments_K": 0.8, "superconducting_temperature_by_mcmillans_formula_without_4f_moments_K": 0.87, "superconducting_temperature_by_allen_and_dynes_formula_without_4f_moments_K": 0.89, "superconducting_gap_without_4f_moments_meV": 0.12, "london_penetration_depth_without_4f_moments_nm": 71, "coherence_length_without_4f_moments_nm": 460, "sommerfeld_coefficient_with_phonon_enhancement_mJ_per_K2_per_mol_of_formula_units": 7.4, "states_of_both_spins_at_fermi_level_per_eV_per_atom": 0.69, "plasma_energy_eV": 3.4, "root_mean_square_fermi_speed_1e6_m_per_s": 0.39, "coupling_weighted_logarithmic_mean_phonon_energy_meV": 9.6, "coupling_weighted_root_mean_square_phonon_energy_meV": 11, "lambda_times_mean_square_phonon_energy_meV2": 60, "phonon_energy_below_which_half_of_lambda_lies_meV": 10, "highest_phonon_energy_meV": 20}, "structure": {"cell": {"a": 7.726, "c": 4.051}, "sites": [["Pr", "3f", 0.4082, 0, 0], ["Pd", "1a", 0, 0, 0], ["Pd", "2d", "1/3", "2/3", 0.5], ["Cd", "3g", 0.7504, 0, 0.5]], "relaxed_in": "r²SCAN", "starting_structure": "a measured one from the Crystallography Open Database"}, "ground_state": {"method": "r²SCAN", "program": "our DFT code", "energy_above_hull_meV_per_atom": 0, "magnetic_order_without_4f_moments": "none"}, "notes_on_the_results": {"notes": ["The anisotropic transition temperature is from equations that let the gap vary over the Fermi surface, and follow the density of states away from the Fermi level. At a quarter of that temperature, the middle 90% of the states at the Fermi level have gaps of 0.098 to 0.134 meV, a spread of 30% of their mean. With a transition under 1 K, that spread is unsure, and isn't among the values.", "With an eighth of the points on the mesh for the Fermi surface, λ comes out within 1%, and the transition within 0.1 K. The full mesh's density of states is within 3% of the converged one. The phonons' own mesh wasn't refined. At q = (0, 0, 0.5) and q = (0.5, 0, 0.5) in the reciprocal axes of the cell that is given, where a distortion would double the primitive cell, the phonons are merely interpolated, so an instability there could be missed."]}, "run_times": {"this_property": ["Our DFT code, r²SCAN single point, 2 runs (9 atoms): 8 s (54 k-points) and 25 s (588 k-points) on 4 vCPUs (AMD EPYC).", "Our DFT code, r²SCAN relaxation (9 atoms, 225 k-points, 3 steps): 22 s on 4 vCPUs (AMD EPYC).", "Our DFT code, r²SCAN DFPT electron–phonon coupling with its ground state, Boltzmann resistivity and Eliashberg equations (9 atoms, 324 k-points, 12-point q-mesh, 6,144-point fine k- and q-mesh): 11 min on 60 vCPUs (Intel Xeon).", "Together these used 11 vCPU-hours."]}}